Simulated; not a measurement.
{"formula": "CsLiBaF4", "space_group": "Cmcm", "property": "refractive index and optical absorption", "method": {"name": "r²SCAN by independent particles, moved to HSE06's gap, without excitons, local fields, phonons or spin–orbit coupling", "program": "dft", "known_error": "In our tests on 54 crystals with direct gaps over 1.2 eV, it missed the refractive index measured below the gap by 3% on average, while Abbe numbers were about a quarter too high, and absorption near the edge was often only half the measured."}, "notes": ["The onsets rest on HSE06's gap, which is too narrow in such halides, and leave out excitons, which lower a real edge and so take back part of that error. In our tests on five, that gap lay from 1.5 eV under the measured edge of absorption to 0.3 above it.", "Coordinates of k are in the reciprocal axes of the conventional cell.", "The remaining notes are on the crystal's structure and ground state.", "The gap of a halide in r²SCAN is typically 25 to 35% too narrow, by our tests."], "caution": "Some of these results are doubtful; see the notes after them.", "structure": {"cell": {"a": 5.697, "b": 14.564, "c": 5.73}, "sites": [["Cs", "4c", 0, 0.0974, 0.25], ["Li", "4c", 0, 0.7654, 0.25], ["Ba", "4c", 0, 0.3736, 0.25], ["F", "4c", 0, 0.5562, 0.25], ["F", "4c", 0, 0.8945, 0.25], ["F", "8d", 0.25, 0.25, 0]], "relaxed_in": "r²SCAN", "starting_structure": "a calculated one from the Alexandria database"}, "values": {"refractive_index_at_long_wavelengths": 1.54, "electronic_permittivity": 2.37, "refractive_index_at_589_nm": 1.55, "refractive_index_at_589_nm_by_polarisation": {"along a": 1.55, "along b": 1.55, "along c": 1.54}, "birefringence_at_long_wavelengths": 0.01, "birefringence_at_589_nm": 0.01, "abbe_number": 86, "onset_of_direct_absorption_at_1_per_μm_eV": 8.76, "onset_above_band_gap_eV": 0.53, "onset_of_direct_absorption_at_10_per_μm_eV": 9.5, "direct_absorption_at_589_nm_per_μm": 0, "efficiency_of_an_ideal_solar_cell_0.5_μm_thick_by_direct_absorption_percent": 0.0}, "ground_state": {"method": "r²SCAN", "program": "dft", "energy_above_hull_meV_per_atom": 59, "magnetic_order": "none"}, "notes_on_the_results": {"notes": ["Every transition is moved up by 1.31 eV, which makes the least direct gap 8.23 eV, as in HSE06. That is also its band gap.", "The transition across r²SCAN's least direct gap, at the zone-boundary point k = (0, 1, 0), is forbidden or nearly so: its Kane energy 2|p|²/m is under 0.01 eV. The first transition at that point whose mean Kane energy is 1 eV or more lies 1.23 eV higher.", "Direct absorption that is under 1 per μm, but can still matter in a thick piece, begins at the least direct gap of 8.23 eV.", "Some polarisation reaches 1 per μm at 8.71 eV, and at 8.94 eV all of them do, a spread of 0.24 eV. By axis, it is first reached at 8.71 eV along a, 8.94 eV along b and 8.84 eV along c.", "Up to 15 eV, the mean ε₂, smoothed by 0.1 eV, has peaks of 2.9 at 11.2 eV and 3.1 at 14.4 eV.", "Spin–orbit coupling, which is left out, narrows the band gap by 0.10 eV, and may move the onsets by as much."]}, "run_times": {"this_property": ["HSE06 single point with band energies (14 atoms, 36 k-points, bands at 3 k-points): 17 s on 16 vCPUs (Intel Xeon).", "r²SCAN single point with independent-particle optics (14 atoms, 72 k-points, 116 bands, k·p interpolation between the k-points): 1.9 min on 4 vCPUs (Intel Xeon).", "r²SCAN single point with independent-particle optics (14 atoms, 72 k-points, 1 k-point for the optics, 46 empty bands): 15 s on 4 vCPUs (Intel Xeon).", "Together these used 13 vCPU-minutes."]}}